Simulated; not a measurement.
{"formula": "Rb2Hg2Te2Se", "space_group": "C2/m", "property": "effective masses", "method": {"name": "r²SCAN+rVV10 without spin–orbit coupling or phonons, as the bare bands' conductivity masses, averaged over each edge's carriers at 300 K", "program": "The DFT code and BoltzTraP2 26.3.1", "known_error": "In our tests against HSE06 with spin–orbit coupling, r²SCAN's mean masses were 8% off for the electrons of 12 semiconductors and 13% off for the holes of nine, which were mostly too light."}, "notes": ["A carrier's mass is the harmonic mean over directions.", "The distance to the next band is the least at one k-point, among the states within 0.1 eV of the edge.", "Spin–orbit coupling on its heavy atoms can change the masses markedly.", "Coordinates of k are in the reciprocal axes of the conventional cell.", "The remaining notes are on the crystal's structure and ground state.", "Without spin–orbit coupling, a narrow gap in r²SCAN+rVV10 of a compound of Sb, Te, Hg or Tl can be too wide as well as too narrow.", "With spin–orbit coupling a gap in r²SCAN+rVV10 is usually too narrow, so it needn't be nearer the real one than the gap without."], "caution": "Some of these results are doubtful; see the notes after them.", "values": {"electron_mass_mₑ": 0.29, "electron_masses_by_direction_mₑ": {"along b": 0.16, "at 5° from the normal to the bc plane": 0.26, "at 5° from c": 2.8}, "electron_density_of_states_mass_mₑ": 0.66, "effective_density_of_conduction_states_at_300_K_per_cm3": 1.3e+19, "conduction_bottom_at": "near k = (0.8, 0, 0.17)", "distance_to_the_next_conduction_band_eV": 1.54, "hole_mass_mₑ": 0.78, "hole_masses_by_direction_mₑ": {"along b": 0.3, "at 7° from a": 2.7, "at 7° from the normal to the ab plane": 5.7}, "hole_density_of_states_mass_mₑ": 1.7, "effective_density_of_valence_states_at_300_K_per_cm3": 5.4e+19, "valence_top_at": "Γ", "distance_to_the_next_valence_band_eV": 0.05}, "structure": {"cell": {"a": 15.515, "b": 4.642, "c": 8.742, "beta": 126.49}, "sites": [["Rb", "4i", 0.4456, 0, 0.2037], ["Hg", "4i", 0.2008, 0, 0.3008], ["Te", "4i", 0.1766, 0, 0.6288], ["Se", "2a", 0, 0, 0]], "relaxed_in": "r²SCAN+rVV10", "starting_structure": "a calculated one from the Alexandria database"}, "ground_state": {"method": "r²SCAN+rVV10", "program": "dft", "energy_above_hull_meV_per_atom": 41, "magnetic_order": "none"}, "notes_on_the_results": {"notes": ["HSE06 puts the conduction bottom at zone-boundary point k = (1, 0, 0), so the electrons' masses may differ from these."]}, "run_times": {"this_property": ["r²SCAN+rVV10 single point with band energies, 6 runs (7 atoms, 108 k-points): from 9 s (bands at 64 k-points) to 22 s (bands at 320 k-points) on 16 vCPUs (Intel Xeon), summing to 98 s.", "r²SCAN+rVV10 single point with band energies (7 atoms, 108 k-points, bands at 1 k-point): 22 s on 4 vCPUs (Intel Xeon).", "BoltzTraP2, band interpolation and Boltzmann transport (7 atoms, 4 bands, 665 irreducible k-points): 34 s on 4 vCPUs (AMD EPYC).", "Together these used 30 vCPU-minutes."]}}